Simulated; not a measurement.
{"material": "amorphous SiO₂/largely crystalline HfO₂ with an oxide layer of 75% Sn and 25% Nd", "family": "dipole layers between amorphous silica and largely crystalline hafnia", "design": {"dopant": "Sn", "codopant": "Nd", "share": 25}, "added_cations_1e14_per_cm2": {"Nd": 1.81, "Sn": 5.44}, "method": "Learned potentials made this structure. NEP89 quenched the two films, and PET-MAD relaxed them, and then, with every mass set to 25 u, melted the middle of the stack at 5000 K, held it at 3200 K for 4.5 ps, cooled it to 1400 K in 9 ps and then to 100 K, and relaxed it. r²SCAN in our DFT code at 500 eV (PAW, Γ point, dipole correction) then relaxed it for up to 12 steps, towards 0.12 eV/Å. Atoms tagged 0 stayed where the potentials put them, and those tagged 2 moved as one body. The undoped stacks' and crystalline oxides' values were calculated beforehand in our DFT code, with the same PAW files. A threshold shift is the vacuum step of a blank, which is the same stack with a layer of HfO₂, less this stack's. The learned potential is poor for open 4f shells, so it melted La in place of Nd, and only the DFT relaxation tells the two apart. There Nd is trivalent, with its 4f electrons held in the core, so their levels are left out of the gap.", "check_against_measurements": "This method missed its check: for six elements, differences between mean shifts were 0.32 V off, where 0.25 was allowed and predicting no change gives 0.44. That supports a large change's direction, and not its size. The other quantities are unchecked. No measured shift was compared for Nd. No measured shift was compared for Sn.", "limits": "There is no silicon channel, gate metal or fixed charge, and the layer was put at the interface by hand. The potentials have no explicit long-range electrostatics. PET-MAD's energies favour large dipoles more than r²SCAN's do, so it probably exaggerates differences between layers. The slab's free faces can set its gap. The melt's height is fixed by an assumed volume for each oxide, which the added thickness mostly repeats.", "note": "This is one small glass. Its step scatters from glass to glass by 0.6 to 1.2 V, depending on the layer, so only the mean of many is a prediction. A state's shares are as our DFT code divides it among the atoms, and another division would give other shares.", "caution": "Some of these results are doubtful; see the notes after them.", "zero_of_the_shifts": "The blank only adds HfO₂ to HfO₂, which should shift nothing, yet its vacuum step lies 0.26 ± 0.05 V from that of the stack with no layer, for an unknown cause. So the zero of these shifts is unsure by about that much, and those from the blank were mostly more negative than the measured ones. This layer's mean shift is negative from the blank and positive from the stack with no layer, so the calculation doesn't show which way it moves a threshold.", "threshold_shift_of_all_cells_V": {"mean": -0.174, "standard_error": 0.07, "cells": 122, "mean_from_the_stack_with_no_layer": 0.072}, "r2SCAN": {"vacuum_step_hafnia_less_silica_eV": -1.464, "slab_gap_eV": 2.962, "highest_filled_state_shares": {"O": 0.95, "Si": 0.0, "Hf": 0.0, "Sn": 0.03, "Nd": 0.01}, "lowest_empty_state_shares": {"O": 0.58, "Si": 0.03, "Hf": 0.04, "Sn": 0.34, "Nd": 0.02}, "threshold_shift_V": 0.409, "largest_force_left_eV_per_angstrom": 0.07, "dopants": {"Nd": {"effective_coordination_number": 5.05, "oxygen_bond_angstrom": 2.394, "share_of_its_oxygens_on_Si": 0.36, "share_of_its_oxygens_on_Hf": 0.36}, "Sn": {"effective_coordination_number": 4.85, "oxygen_bond_angstrom": 2.022, "share_of_its_oxygens_on_Si": 0.29, "share_of_its_oxygens_on_Hf": 0.5}}, "Si_O_Si_bridges": 41, "oxygens_on_one_Si": 14, "O_O_bonds": 0}, "structure_from_the_learned_potentials": {"cell_angstrom": [10.5, 10.5, 30.0], "elements": "O Si O O O Si Si Si Si O O Si O O Si O O Si O O O Si O O O O O Si Si Si O O O O O Si O Si O Si O O O Si Si O O O Si Si O O Si O Si O O O O O O Si O O Si O O O O O O Si Hf O O Hf O Hf O Hf O O Hf O Hf O O O O O Hf Hf Hf O O Hf O O O Hf O Hf O Hf O O O O Hf Hf Hf Hf O Hf O O O Hf O O O O O Hf O Hf O O O O Hf O O O O Hf O O O O O Hf O O O O Sn Sn O O Nd O O O O O Nd Sn Sn O O O Sn O Sn O O", "tags": "00010110100001111010110111100011010001011100000110011110100001100101011122221121112222111111222122112222111122111222211221212211111221112122221111111111111111111111111", "positions_angstrom": [[9.705, 2.914, 5.574], [5.353, 4.503, 6.984], [2.316, 9.972, 6.098], [6.035, 3.746, 10.985], [0.91, 6.389, 7.914], [7.232, 7.424, 9.678], [7.186, 0.709, 13.158], [0.956, 6.766, 6.315], [0.611, 8.276, 13.341], [6.154, 0.969, 8.18], [7.594, 1.298, 6.012], [10.492, 2.656, 8.724], [0.578, 3.699, 7.628], [3.769, 8.405, 11.312], [5.359, 2.298, 11.384], [0.872, 6.781, 13.892], [2.108, 10.176, 10.505], [9.18, 1.547, 6.35], [5.449, 10.138, 10.361], [6.654, 5.392, 6.605], [9.829, 2.606, 12.597], [2.888, 9.66, 11.82], [1.204, 1.643, 9.102], [0.912, 4.158, 18.772], [9.993, 1.442, 19.687], [4.646, 2.715, 12.829], [6.899, 6.045, 10.537], [7.882, 5.614, 7.611], [3.874, 9.891, 6.635], [2.011, 6.292, 9.1], [8.22, 8.452, 10.435], [6.209, 8.104, 12.155], [5.508, 2.968, 6.467], [10.361, 9.203, 14.427], [10.183, 0.298, 6.001], [0.75, 9.684, 6.564], [4.953, 0.424, 5.932], [5.299, 8.624, 10.928], [9.308, 1.839, 7.949], [2.311, 5.233, 11.139], [10.027, 10.419, 10.422], [3.783, 5.312, 11.759], [0.666, 5.363, 5.492], [6.073, 1.426, 6.614], [3.725, 6.947, 6.797], [9.153, 5.271, 6.766], [5.13, 4.514, 8.606], [1.703, 6.744, 10.643], [10.214, 3.848, 11.649], [10.303, 4.247, 6.307], [4.221, 5.457, 6.34], [10.036, 3.458, 10.07], [0.916, 0.095, 9.543], [10.007, 8.252, 12.102], [6.345, 4.692, 9.733], [3.804, 10.355, 8.199], [2.333, 4.739, 9.573], [2.442, 7.147, 5.861], [4.506, 8.368, 6.56], [0.769, 9.697, 8.197], [0.193, 8.203, 6.098], [7.362, 4.947, 18.478], [8.286, 10.137, 12.529], [7.91, 7.113, 8.261], [4.909, 0.551, 9.149], [1.91, 9.059, 12.917], [7.689, 4.542, 8.832], [4.506, 1.868, 10.066], [3.37, 6.848, 8.394], [3.731, 0.32, 12.52], [5.728, 7.925, 9.499], [9.147, 9.443, 11.339], [0.84, 6.561, 24.07], [0.832, 2.559, 22.502], [0.84, 5.084, 22.686], [4.338, 1.307, 24.082], [9.457, 9.136, 20.826], [2.113, 6.114, 15.412], [2.59, 5.411, 24.502], [0.826, 2.85, 20.309], [9.526, 3.646, 20.905], [6.361, 5.581, 17.366], [6.088, 3.97, 22.976], [6.09, 0.159, 24.508], [0.837, 1.304, 24.081], [7.836, 10.338, 22.687], [3.778, 3.432, 18.403], [2.352, 1.427, 20.49], [2.621, 9.114, 20.87], [9.371, 9.912, 17.058], [10.401, 8.483, 16.2], [4.185, 2.542, 20.265], [7.839, 6.56, 24.072], [4.335, 7.808, 22.494], [0.838, 10.339, 22.68], [10.316, 4.677, 17.116], [2.587, 2.601, 24.456], [7.834, 2.561, 22.496], [0.43, 6.487, 16.724], [9.293, 10.173, 19.028], [6.091, 7.85, 24.45], [7.838, 1.309, 24.08], [4.339, 10.335, 22.693], [2.588, 3.969, 22.98], [8.74, 5.663, 17.887], [1.828, 4.284, 16.346], [1.903, 1.231, 17.716], [2.585, 1.99, 14.785], [6.088, 9.222, 22.978], [9.588, 9.225, 22.966], [7.387, 7.276, 17.046], [2.975, 5.276, 18.772], [0.81, 9.262, 18.855], [4.339, 6.555, 24.077], [2.582, 7.853, 24.447], [9.581, 2.605, 24.458], [7.834, 7.81, 22.487], [0.743, 7.869, 20.405], [2.045, 8.224, 15.82], [9.59, 5.416, 24.5], [4.338, 5.084, 22.687], [7.168, 5.654, 19.917], [9.589, 7.856, 24.437], [4.257, 7.792, 20.356], [4.335, 2.557, 22.497], [2.587, 9.221, 22.972], [4.932, 2.162, 16.057], [2.671, 3.927, 20.801], [9.786, 6.6, 20.375], [6.082, 8.518, 20.796], [7.958, 7.377, 20.456], [9.59, 0.161, 24.498], [6.089, 5.409, 24.5], [2.218, 6.684, 19.972], [4.523, 0.918, 19.114], [7.952, 2.44, 20.284], [2.584, 0.159, 24.501], [4.59, 6.045, 19.592], [7.838, 5.088, 22.685], [0.841, 7.81, 22.483], [6.085, 2.602, 24.451], [9.587, 3.972, 22.981], [6.07, 3.141, 20.759], [3.81, 5.6, 14.555], [9.14, 4.974, 12.292], [3.333, 6.433, 17.123], [4.864, 4.655, 13.266], [3.846, 8.38, 16.69], [3.808, 8.901, 18.619], [4.055, 10.252, 16.065], [6.001, 0.551, 17.334], [7.713, 1.842, 14.197], [7.665, 3.367, 18.517], [6.797, 4.907, 13.697], [7.544, 0.692, 19.323], [6.016, 0.037, 14.051], [7.922, 7.006, 13.092], [2.569, 10.472, 19.131], [4.209, 0.946, 14.369], [8.022, 8.313, 18.654], [6.638, 1.424, 11.799], [8.611, 7.486, 15.516], [8.537, 3.57, 13.812], [5.85, 8.416, 16.644], [2.969, 2.532, 16.656], [9.405, 4.075, 15.478], [1.229, 4.38, 11.963]]}, "structure_after_r2SCAN": {"cell_angstrom": [10.5, 10.5, 30.0], "elements": "O Si O O O Si Si Si Si O O Si O O Si O O Si O O O Si O O O O O Si Si Si O O O O O Si O Si O Si O O O Si Si O O O Si Si O O Si O Si O O O O O O Si O O Si O O O O O O Si Hf O O Hf O Hf O Hf O O Hf O Hf O O O O O Hf Hf Hf O O Hf O O O Hf O Hf O Hf O O O O Hf Hf Hf Hf O Hf O O O Hf O O O O O Hf O Hf O O O O Hf O O O O Hf O O O O O Hf O O O O Sn Sn O O Nd O O O O O Nd Sn Sn O O O Sn O Sn O O", "tags": "00010110100001111010110111100011010001011100000110011110100001100101011122221121112222111111222122112222111122111222211221212211111221112122221111111111111111111111111", "positions_angstrom": [[9.705, 2.914, 5.574], [5.353, 4.503, 6.984], [2.316, 9.972, 6.098], [6.006, 3.775, 10.963], [0.91, 6.389, 7.914], [7.154, 7.484, 9.62], [6.983, 0.661, 13.115], [0.956, 6.766, 6.315], [0.323, 8.194, 13.257], [6.154, 0.969, 8.18], [7.594, 1.298, 6.012], [10.492, 2.656, 8.724], [0.578, 3.699, 7.628], [3.702, 8.344, 11.341], [5.284, 2.357, 11.338], [0.4, 6.661, 13.778], [2.009, 10.048, 10.465], [9.18, 1.547, 6.35], [5.372, 10.126, 10.383], [6.654, 5.392, 6.605], [9.711, 2.554, 12.576], [2.71, 9.528, 11.81], [1.204, 1.643, 9.102], [0.263, 4.025, 18.663], [9.316, 1.346, 19.432], [4.509, 2.693, 12.768], [6.887, 6.094, 10.501], [7.882, 5.614, 7.611], [3.874, 9.891, 6.635], [2.011, 6.292, 9.1], [8.054, 8.653, 10.249], [6.162, 8.09, 12.108], [5.508, 2.968, 6.467], [10.056, 9.147, 14.316], [10.183, 0.298, 6.001], [0.75, 9.684, 6.564], [4.953, 0.424, 5.932], [5.214, 8.602, 10.913], [9.308, 1.839, 7.949], [2.195, 5.217, 11.139], [9.958, 10.46, 10.424], [3.662, 5.294, 11.772], [0.666, 5.363, 5.492], [6.073, 1.426, 6.614], [3.725, 6.947, 6.797], [9.153, 5.271, 6.766], [5.13, 4.514, 8.606], [1.631, 6.732, 10.63], [10.1, 3.796, 11.633], [10.303, 4.247, 6.307], [4.221, 5.457, 6.34], [9.988, 3.434, 10.052], [0.85, 0.096, 9.54], [9.746, 8.212, 11.991], [6.343, 4.718, 9.723], [3.804, 10.355, 8.199], [2.294, 4.731, 9.576], [2.442, 7.147, 5.861], [4.506, 8.368, 6.56], [0.769, 9.697, 8.197], [0.193, 8.203, 6.098], [6.69, 4.856, 18.256], [8.129, 10.165, 12.476], [7.91, 7.113, 8.261], [4.909, 0.551, 9.149], [1.7, 8.839, 12.839], [7.689, 4.542, 8.832], [4.462, 1.876, 10.026], [3.37, 6.848, 8.394], [3.435, 0.252, 12.511], [5.622, 7.91, 9.465], [8.978, 9.498, 11.272], [0.094, 6.413, 23.904], [0.086, 2.41, 22.335], [0.094, 4.936, 22.52], [3.592, 1.159, 23.916], [8.763, 9.038, 20.639], [1.613, 5.935, 15.306], [1.844, 5.262, 24.336], [0.095, 2.722, 20.181], [8.78, 3.51, 20.74], [5.765, 5.505, 17.089], [5.341, 3.822, 22.81], [5.344, 0.01, 24.342], [0.09, 1.156, 23.915], [7.09, 10.189, 22.521], [3.15, 3.279, 18.291], [1.596, 1.287, 20.262], [1.889, 8.975, 20.688], [8.721, 9.782, 16.859], [9.911, 8.413, 16.083], [3.474, 2.403, 20.142], [7.092, 6.412, 23.906], [3.588, 7.659, 22.328], [0.092, 10.191, 22.514], [9.746, 4.621, 17.018], [1.841, 2.452, 24.29], [7.087, 2.412, 22.33], [-0.085, 6.405, 16.641], [8.636, 10.066, 18.821], [5.344, 7.702, 24.283], [7.091, 1.16, 23.914], [3.593, 10.187, 22.527], [1.842, 3.82, 22.814], [8.113, 5.549, 17.714], [1.328, 4.166, 16.324], [1.421, 0.962, 17.4], [2.367, 2.071, 14.588], [5.342, 9.074, 22.811], [8.841, 9.076, 22.8], [6.876, 7.169, 16.823], [2.279, 5.117, 18.597], [0.134, 9.111, 18.617], [3.592, 6.406, 23.911], [1.836, 7.705, 24.281], [8.834, 2.456, 24.292], [7.088, 7.662, 22.321], [0.02, 7.734, 20.229], [1.541, 8.05, 15.659], [8.843, 5.267, 24.334], [3.591, 4.936, 22.52], [6.452, 5.6, 19.67], [8.842, 7.707, 24.271], [3.535, 7.627, 20.191], [3.588, 2.408, 22.331], [1.84, 9.073, 22.806], [4.527, 1.925, 16.116], [1.945, 3.769, 20.661], [9.051, 6.49, 20.245], [5.346, 8.385, 20.609], [7.235, 7.287, 20.28], [8.843, 0.012, 24.332], [5.342, 5.26, 24.334], [1.481, 6.568, 19.721], [3.849, 0.734, 19.09], [7.221, 2.333, 20.107], [1.837, 0.01, 24.335], [3.855, 5.845, 19.534], [7.091, 4.939, 22.518], [0.094, 7.661, 22.317], [5.339, 2.453, 24.285], [8.84, 3.824, 22.815], [5.353, 3.033, 20.604], [3.386, 5.478, 14.538], [8.939, 4.873, 12.195], [2.784, 6.307, 17.012], [4.601, 4.603, 13.338], [3.31, 8.225, 16.507], [3.191, 8.774, 18.431], [3.556, 10.055, 15.803], [5.319, 0.203, 17.39], [7.504, 1.776, 14.175], [6.957, 3.278, 18.364], [6.551, 4.863, 13.637], [6.876, 0.563, 19.158], [5.765, -0.0, 13.943], [7.794, 6.852, 12.977], [1.9, 10.311, 18.96], [3.952, 0.886, 14.302], [7.373, 8.213, 18.469], [6.539, 1.462, 11.762], [8.156, 7.401, 15.327], [8.266, 3.468, 13.645], [5.304, 8.301, 16.548], [2.506, 2.38, 16.525], [9.032, 4.073, 15.307], [1.093, 4.384, 11.964]]}, "notes_on_the_results": {"known_limit": "Where our DFT code holds a lanthanide's 4f shell in the core, it uses pslibrary's PAW files with an added f projector. That projector was set by agreement with VASP, so a repeat in VASP isn't wholly independent. "}, "run_times": ["melt and quench of 2 cells with the learned potential PET-MAD, 64 runs (167 atoms): 2,183 to 5,127 s each on 4 vCPUs (AMD EPYC, Intel Xeon).", "r²SCAN relaxation in our DFT code, 128 runs (167 atoms): 126 to 1,354 s each on 16 vCPUs (AMD EPYC, Intel Xeon).", "HSE06 single point in our DFT code, 3 runs (167 atoms): 932 to 1,155 s each on 16 vCPUs (Intel Xeon)."]}